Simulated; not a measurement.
{"formula": "GaAsO4", "space_group": "C222_1", "property": "orbital make-up of the electronic states", "method": {"name": "r²SCAN, with Löwdin's projections of the states", "program": "our DFT code", "known_error": "In our tests on 61 crystals, our DFT code and VASP agreed within 0.05 eV on a centre and 1 point on a share nine times in ten, but another choice of orbitals often changes a share by 10 to 60% of itself, and typically moves a centre by 0.1 eV, or by 0.3 for an early metal's d and 0.7 for a metal's p."}, "notes": ["Our DFT code projects the states on free atoms' orbitals, made orthogonal by Löwdin's method, and our own script averages over energy, so counts and shares are approximate.", "A shell's centre is the mean energy of the middle 80% of its filled states, over all its element's atoms, and its marks are the means around their 10% and 90% points. Its count includes its share of the bonds, so a formally empty shell has one too.", "What a shell has below the lowest energy that is counted, as in the 2s bands of N, O and F, is left out, so its count can be short.", "Energies are from the valence-band top, and states are counted down to −12 eV, or −17 for Ga 4s and As 4s. A shell may have gaps between its marks, so its centre is a mean and needn't be a level. Weight in a distant band can pull a mark far out, and the centre too.", "The shares of the highest filled and the lowest empty state are means over any states that are degenerate with them. Those within 0.3 eV can differ, since a flatter band nearby can outweigh that state.", "The rest of the states lies in shells that aren't named, such as most elements' outer s, or in no orbital, as between the atoms.", "The remaining notes are on the crystal's structure and ground state.", "A real form can lie above another if it is made at high pressure or temperature. DFT can also misrank two forms, as r²SCAN puts rutile above anatase, and hcp Co above bcc.", "The gap in r²SCAN is typically 20 to 30% too narrow, by our tests."], "caution": "The crystal's structure or ground state is in some doubt; see the notes after the results.", "values": {"filled_shells": {"Ga 4s": {"electrons_per_atom": 0.5, "centre_eV": -6.04, "lower_mark_eV": -8.5, "upper_mark_eV": -2.5}, "Ga 4p": {"electrons_per_atom": 0.7, "centre_eV": -3.43, "lower_mark_eV": -6.4, "upper_mark_eV": -1.3}, "As 4s": {"electrons_per_atom": 0.5, "centre_eV": -8.17, "lower_mark_eV": -10.4, "upper_mark_eV": -6.3}, "As 4p": {"electrons_per_atom": 1.2, "centre_eV": -4.24, "lower_mark_eV": -5.8, "upper_mark_eV": -2.0}, "O 2p": {"electrons_per_atom": 4.9, "centre_eV": -1.89, "lower_mark_eV": -5.6, "upper_mark_eV": -0.3}}, "shares_within_0.3_eV_of_the_valence_band_top_percent": {"O 2p": 98, "the rest": 2}, "shares_within_0.3_eV_of_the_conduction_band_bottom_percent": {"Ga 4s": 33, "As 4s": 23, "O 2p": 21, "Ga 4p": 3, "As 4p": 1, "the rest": 20}, "shares_of_the_highest_filled_state_percent": {"O 2p": 99, "the rest": 1}, "shares_of_the_lowest_empty_state_percent": {"Ga 4s": 36, "As 4s": 24, "O 2p": 20, "the rest": 21}}, "structure": {"cell": {"a": 7.045, "b": 7.067, "c": 7.144}, "sites": [["Ga", "4a", 0.1755, 0, 0], ["As", "4b", 0, 0.3291, 0.25], ["O", "8c", 0.0215, 0.2025, 0.0515], ["O", "8c", 0.1922, 0.4671, 0.282]], "relaxed_in": "r²SCAN", "starting_structure": "a calculated one from the Materials Project"}, "ground_state": {"method": "r²SCAN", "program": "our DFT code", "energy_above_hull_meV_per_atom": 13, "magnetic_order": "none"}, "notes_on_the_results": {"notes": ["The remaining notes are on the crystal's structure and ground state.", "The crystal lies 13 meV per atom above another structure of this formula, a measured one (COD 1518033) in space group P3_121."]}, "run_times": {"this_property": ["Our DFT code, r²SCAN single point with density of states (12 atoms, 100 k-points, 968-point k-mesh for the density of states): 17 s on 16 vCPUs (AMD EPYC)."]}}